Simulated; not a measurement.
{"formula": "Ac(NO3)(OH)2", "space_group": "P2_1", "property": "spin–orbit splittings at the band edges", "method": {"name": "r²SCAN with spin–orbit coupling", "program": "dft", "known_error": "In our tests on 11 semiconductors with no atom heavier than tellurium, r²SCAN's split-off energies were typically 5% under the measured ones (in Carrier and Wei, arXiv:cond-mat/0403409), while its gaps are usually too narrow, and its spin splittings have had only one test against measurement (Sakano et al., arXiv:1205.3005)."}, "notes": ["The bands, and so the gap, were made self-consistent with spin–orbit coupling, with no atom moved.", "Coordinates of k are in the reciprocal axes of the conventional cell.", "The remaining notes are on the crystal's structure and ground state.", "The gap in r²SCAN+rVV10 is typically 20 to 30% too narrow, by our tests."], "structure": {"cell": {"a": 6.366, "b": 4.165, "c": 7.88, "beta": 104.79}, "sites": [["Ac", "2a", 0.2094, 0, 0.3836], ["N", "2a", 0.2698, 0.411, 0.0426], ["H", "2a", 0.149, -0.002, 0.7658], ["H", "2a", 0.3488, 0.4828, 0.6819], ["O", "2a", 0.0493, 0.9997, 0.6502], ["O", "2a", 0.1586, 0.1585, 0.0304], ["O", "2a", 0.2936, 0.5502, 0.9109], ["O", "2a", 0.3562, 0.5186, 0.1947], ["O", "2a", 0.3803, 0.4956, 0.5683]], "relaxed_in": "r²SCAN+rVV10", "starting_structure": "a guess, made by putting other elements into another crystal's structure, and relaxing or resizing it with learned potentials"}, "values": {"r²SCAN_gap_without_the_coupling_eV": 3.82, "r²SCAN_gap_with_the_coupling_eV": 3.72, "valence_top_at": "near k = (0, 0, 0.28)", "conduction_bottom_at": "near k = (0, 0.48, 0)", "valence_spin_splitting_meV": 61, "valence_spin_splitting_coefficient_α_eV_Å": 0.24, "conduction_spin_splitting_meV": 6, "conduction_spin_splitting_coefficient_α_eV_Å": 0.09}, "ground_state": {"method": "r²SCAN+rVV10", "program": "dft", "energy_above_hull_meV_per_atom": 0, "magnetic_order": "none"}, "notes_on_the_results": {"notes": ["Without the coupling, neither edge is a threefold level that lies clear of the other bands, so no split-off energy is given.", "Spins at the valence edge: the band's two branches lie 61 meV apart. The edge lies 0.180 Å⁻¹ from the zone-boundary point k = (0, 0, 0.5), where time reversal makes them meet, and 24 meV higher than the band there. Near that point they part by 2αk, with a linear coefficient α of 0.24 eV Å along [2 0 3] and next to nothing across it. The spins keep mostly to one axis, along [1 0 3]. Their component along it makes up 100% of their squared length, with each direction of k weighted by its splitting squared. Rashba's pattern makes up 5% of the spins' squared length, with the same weights.", "Spins at the conduction edge: the band's two branches lie 5.8 meV apart. The edge lies 0.031 Å⁻¹ from the zone-boundary point k = (0, 0.5, 0), where time reversal makes them meet, and 1.3 meV lower than the band there. Near that point they part by 2αk, with a linear coefficient α of 0.09 eV Å along [0 1 0] and next to nothing across it. The spins keep mostly to one axis, along [0 1 0]. Their component along it makes up 100% of their squared length, with each direction of k weighted by its splitting squared. Rashba's pattern makes up 0% of the spins' squared length, with the same weights."]}, "run_times": {"this_property": ["r²SCAN single point (18 atoms, 50 k-points): 19 s on 4 vCPUs (Intel Xeon).", "r²SCAN single point (18 atoms, 180 k-points): 23 s on 16 vCPUs (Intel Xeon).", "r²SCAN single point with band energies, 2 runs (18 atoms, 50 k-points): 13 s (bands at 65 k-points) and 16 s (bands at 121 k-points) on 16 vCPUs.", "r²SCAN single point with band energies (18 atoms, 50 k-points, bands at 30 k-points): 45 s on 4 vCPUs (Intel Xeon).", "r²SCAN+SOC single point with band energies (18 atoms, 50 k-points, with a search for the band edges over many further k-points): 8.3 min on 16 vCPUs (Intel Xeon).", "Together these used 2.5 vCPU-hours."]}}